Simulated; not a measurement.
{"material": "amorphous SiO₂/largely crystalline HfO₂ with an oxide layer of 50% Sn and 50% Ti, at 10.9×10¹⁴ cations/cm²", "family": "thinner and thicker dipole layers between amorphous silica and largely crystalline hafnia", "design": {"dopant": "Ti", "codopant": "Sn", "share": 50, "cations": 12}, "added_cations_1e14_per_cm2": {"Sn": 5.44, "Ti": 5.44}, "method": "Learned potentials made this structure. NEP89 quenched the two films, and PET-MAD relaxed them, and then, with every mass set to 25 u, melted the middle of the stack at 5000 K, held it at 3200 K for 4.5 ps, cooled it to 1400 K in 9 ps and then to 100 K, and relaxed it. r²SCAN at 500 eV (PAW, Γ point, dipole correction) then relaxed it for up to 12 steps, towards 0.12 eV/Å. Atoms tagged 0 stayed where the potentials put them, and those tagged 2 moved as one body. The undoped stacks' and crystalline oxides' values were calculated beforehand in the DFT code, with the same PAW files. A threshold shift is the vacuum step of a blank, which is the same stack with a layer of HfO₂, less this stack's. The blank's layer has as many cations as this one. What HSE06 adds to the blank is taken from a blank with eight. No cell was tested for whether bonds still join the silica to the hafnia.", "check_against_measurements": "At this dose the method failed its check. With La, Al and Y, mean shifts from the blank were 0.37 V off, where predicting no shift gives 0.29, though the three came out in the measured order. From the stack with no layer, which wasn't the check's zero, they were 0.20 V off. The measured values were interpolated or scaled from other doses, and the other elements and quantities are unchecked at this one. No measured shift was compared for Sn. Measured with Ti alone, in other stacks: about +0.25 V for 1 nm of its oxide (Maeng et al., Applied Physics Letters 96, 082905, 2010).", "limits": "There is no silicon channel, gate metal or fixed charge, and the layer was put at the interface by hand. The potentials have no explicit long-range electrostatics. PET-MAD's energies favour large dipoles more than r²SCAN's do, so it probably exaggerates differences between layers. The slab's free faces can set its gap. The melt's height is fixed by an assumed volume for each oxide, which the added thickness mostly repeats.", "note": "This is one small glass. Its step scatters from glass to glass by 0.6 to 1.2 V, depending on the layer, so only the mean of many is a prediction. A state's shares are as the DFT code divides it among the atoms, and another division would give other shares.", "zero_of_the_shifts": "The blank only adds HfO₂ to HfO₂, which should shift nothing, yet its vacuum step lies 0.41 ± 0.05 V from that of the stack with no layer, for an unknown cause. So the zero of these shifts is unsure by about that much, and those from the blank were mostly more negative than the measured ones. This layer's mean shift is negative from the blank and positive from the stack with no layer, so the calculation doesn't show which way it moves a threshold.", "threshold_shift_of_all_cells_V": {"mean": -0.137, "standard_error": 0.065, "cells": 120, "mean_from_the_stack_with_no_layer": 0.294}, "r2SCAN": {"vacuum_step_hafnia_less_silica_eV": -1.623, "slab_gap_eV": 2.436, "highest_filled_state_shares": {"O": 0.96, "Si": 0.02, "Hf": 0.0, "Sn": 0.02, "Ti": 0.0}, "lowest_empty_state_shares": {"O": 0.21, "Si": 0.01, "Hf": 0.01, "Sn": 0.01, "Ti": 0.76}, "threshold_shift_V": -0.155, "largest_force_left_eV_per_angstrom": 0.115, "dopants": {"Sn": {"effective_coordination_number": 4.39, "oxygen_bond_angstrom": 2.037, "share_of_its_oxygens_on_Si": 0.35, "share_of_its_oxygens_on_Hf": 0.5}, "Ti": {"effective_coordination_number": 4.21, "oxygen_bond_angstrom": 1.873, "share_of_its_oxygens_on_Si": 0.4, "share_of_its_oxygens_on_Hf": 0.44}}, "Si_O_Si_bridges": 38, "oxygens_on_one_Si": 20, "O_O_bonds": 1}, "structure_from_the_learned_potentials": {"cell_angstrom": [10.5, 10.5, 30.0], "elements": "O O O Si O O Si Si O O O O O O Si O O Si Si O O O Si O O Si Si Si Si O O O Si Si O O O O O O O O O Si O Si O O O O O O Si Si Si O Si O Si O Si O O Si O Si Si O O O O O O O Hf O O O Hf O O O Hf O O O O Hf Hf Hf O Hf Hf Hf O Hf Hf O Hf O Hf Hf O O O Hf Hf O O O O O Hf O O O Hf O O O Hf Hf O Hf O Hf Hf O O O O O O O O O Hf O O O O O O O Sn O O O Ti O O Sn Sn O O O Ti O Ti O Ti O O O O Sn Ti Sn O O O O Sn O O O O O Ti O", "tags": "001010111011001110000110000011110101011110001100110011000111111100001100212122211211121222112121112111212212211112122212222121111112221122221212111111111111111111111111111111111111", "positions_angstrom": [[1.993, 1.491, 8.657], [4.124, 2.274, 7.26], [1.032, 10.139, 11.52], [9.264, 4.665, 5.736], [9.157, 9.314, 10.123], [5.684, 2.677, 5.229], [4.848, 9.212, 9.071], [5.172, 3.638, 9.766], [8.066, 1.102, 10.082], [8.797, 4.752, 7.29], [5.778, 6.01, 12.981], [0.573, 5.657, 9.329], [2.145, 7.383, 7.72], [10.11, 0.345, 8.412], [8.773, 6.982, 12.037], [10.081, 7.97, 12.155], [3.628, 3.808, 9.253], [0.971, 0.713, 7.65], [4.201, 2.12, 5.654], [4.209, 0.537, 5.292], [8.827, 8.846, 5.745], [0.507, 0.362, 16.336], [8.675, 10.465, 9.066], [0.707, 1.694, 6.367], [6.186, 9.282, 5.725], [2.077, 8.446, 6.488], [9.853, 7.606, 6.055], [4.667, 9.713, 6.113], [5.073, 0.94, 10.978], [8.708, 5.515, 17.032], [4.081, 4.045, 13.677], [6.424, 4.279, 8.934], [0.854, 7.152, 8.685], [9.862, 4.994, 10.219], [7.365, 2.613, 7.359], [5.241, 2.017, 9.796], [4.688, 10.034, 7.702], [5.71, 7.222, 10.286], [8.834, 6.238, 10.598], [0.942, 8.146, 9.924], [3.188, 8.904, 12.592], [10.065, 7.369, 7.682], [2.804, 2.816, 5.081], [7.881, 3.848, 8.277], [5.54, 10.045, 10.281], [7.818, 1.317, 11.724], [1.689, 9.894, 7.092], [1.978, 3.761, 7.358], [7.526, 7.878, 12.53], [5.2, 4.183, 11.265], [3.549, 8.567, 5.812], [7.71, 10.076, 7.749], [2.465, 10.35, 12.32], [6.318, 2.228, 16.884], [2.926, 2.761, 8.227], [8.186, 3.61, 5.063], [1.425, 3.113, 5.973], [5.72, 7.807, 8.936], [1.007, 4.136, 15.968], [1.279, 4.986, 17.346], [4.601, 5.008, 12.509], [6.206, 1.299, 12.064], [3.427, 8.768, 9.7], [0.029, 8.986, 10.953], [9.304, 6.249, 5.319], [7.235, 2.443, 5.737], [7.643, 9.903, 6.138], [7.726, 0.898, 5.446], [8.969, 3.814, 9.507], [10.433, 4.381, 11.626], [0.268, 4.088, 5.402], [0.856, 7.983, 5.504], [8.284, 4.827, 24.885], [9.26, 8.448, 21.142], [1.74, 3.074, 24.509], [10.28, 3.133, 16.421], [8.282, 1.327, 24.88], [0.269, 10.075, 23.124], [9.655, 8.324, 23.41], [4.242, 1.22, 21.343], [7.004, 4.667, 20.434], [0.267, 3.076, 23.122], [5.435, 8.224, 19.568], [2.087, 0.528, 13.755], [9.494, 4.841, 21.312], [2.992, 10.082, 22.926], [7.169, 1.718, 20.388], [1.741, 10.075, 24.511], [1.741, 6.573, 24.505], [6.992, 6.574, 24.513], [8.187, 3.993, 14.903], [5.359, 4.713, 19.12], [4.407, 8.327, 23.407], [2.656, 10.05, 20.707], [3.035, 8.327, 24.877], [8.344, 10.344, 20.783], [7.999, 6.444, 20.762], [6.851, 6.806, 18.672], [6.988, 3.074, 24.51], [1.852, 1.382, 20.517], [2.936, 2.989, 20.854], [5.206, 9.689, 16.488], [0.592, 1.326, 24.937], [9.38, 3.532, 18.915], [3.035, 4.824, 24.875], [9.655, 1.325, 23.41], [0.069, 8.379, 19.472], [5.844, 8.328, 24.937], [5.517, 3.074, 23.119], [4.03, 8.247, 21.201], [9.48, 1.445, 21.332], [4.107, 4.75, 17.511], [8.885, 10.306, 16.998], [2.994, 6.576, 22.921], [5.624, 0.956, 17.644], [5.52, 6.576, 23.123], [4.402, 1.324, 23.41], [0.594, 4.828, 24.935], [3.319, 10.43, 16.377], [8.243, 10.075, 22.926], [6.99, 10.075, 24.509], [9.653, 4.825, 23.41], [8.285, 8.325, 24.883], [5.408, 1.061, 19.701], [0.594, 8.322, 24.936], [2.787, 6.57, 20.821], [3.032, 6.522, 17.401], [1.831, 7.951, 16.381], [9.428, 10.162, 19.12], [1.478, 8.372, 21.017], [7.869, 1.693, 16.644], [8.242, 6.575, 22.927], [0.269, 6.574, 23.115], [5.843, 4.825, 24.934], [6.619, 9.894, 19.88], [4.521, 8.024, 17.347], [4.406, 4.825, 23.405], [5.841, 1.324, 24.936], [2.988, 3.07, 22.922], [3.034, 1.326, 24.885], [4.192, 6.476, 19.329], [8.239, 3.078, 22.925], [4.125, 4.857, 21.248], [5.521, 10.076, 23.117], [7.626, 9.318, 13.87], [1.716, 4.576, 20.398], [5.858, 9.657, 14.66], [0.484, 4.971, 14.678], [4.301, 4.202, 15.518], [2.172, 3.016, 15.609], [3.56, 0.813, 11.561], [3.984, 7.693, 11.262], [7.157, 5.706, 14.377], [8.431, 0.106, 12.571], [9.522, 6.578, 19.379], [1.604, 6.786, 19.043], [1.167, 1.539, 14.938], [2.969, 5.744, 15.509], [9.575, 3.793, 13.159], [7.149, 9.222, 17.239], [8.591, 3.75, 16.75], [4.166, 9.967, 19.337], [6.549, 7.664, 21.08], [8.977, 9.823, 15.144], [9.594, 8.3, 17.449], [8.471, 3.176, 20.741], [8.059, 7.294, 17.214], [0.241, 5.003, 19.111], [6.677, 3.55, 17.807], [1.615, 9.608, 18.769], [8.782, 5.741, 13.13], [5.29, 2.581, 15.724], [1.614, 6.783, 14.28], [5.707, 5.242, 15.616], [7.616, 7.367, 15.384], [4.461, 2.93, 19.454], [3.366, 6.004, 12.024], [0.033, 2.363, 13.854], [1.836, 9.677, 16.946], [8.384, 2.762, 12.243]]}, "structure_after_r2SCAN": {"cell_angstrom": [10.5, 10.5, 30.0], "elements": "O O O Si O O Si Si O O O O O O Si O O Si Si O O O Si O O Si Si Si Si O O O Si Si O O O O O O O O O Si O Si O O O O O O Si Si Si O Si O Si O Si O O Si O Si Si O O O O O O O Hf O O O Hf O O O Hf O O O O Hf Hf Hf O Hf Hf Hf O Hf Hf O Hf O Hf Hf O O O Hf Hf O O O O O Hf O O O Hf O O O Hf Hf O Hf O Hf Hf O O O O O O O O O Hf O O O O O O O Sn O O O Ti O O Sn Sn O O O Ti O Ti O Ti O O O O Sn Ti Sn O O O O Sn O O O O O Ti O", "tags": "001010111011001110000110000011110101011110001100110011000111111100001100212122211211121222112121112111212212211112122212222121111112221122221212111111111111111111111111111111111111", "positions_angstrom": [[1.993, 1.491, 8.657], [4.124, 2.274, 7.26], [1.053, 10.113, 11.512], [9.264, 4.665, 5.736], [9.178, 9.295, 10.107], [5.684, 2.677, 5.229], [4.879, 9.184, 9.048], [5.195, 3.598, 9.738], [8.072, 1.084, 10.063], [8.797, 4.752, 7.29], [5.808, 5.941, 12.949], [0.607, 5.634, 9.293], [2.145, 7.383, 7.72], [10.11, 0.345, 8.412], [8.793, 6.935, 11.974], [10.083, 7.944, 12.146], [3.641, 3.782, 9.267], [0.971, 0.713, 7.65], [4.201, 2.12, 5.654], [4.209, 0.537, 5.292], [8.827, 8.846, 5.745], [0.56, 0.263, 16.24], [8.68, 10.447, 9.055], [0.707, 1.694, 6.367], [6.186, 9.282, 5.725], [2.077, 8.446, 6.488], [9.853, 7.606, 6.055], [4.667, 9.713, 6.113], [5.11, 0.904, 10.929], [8.696, 5.417, 16.936], [4.12, 3.961, 13.62], [6.429, 4.285, 8.919], [0.854, 7.152, 8.685], [9.901, 4.961, 10.175], [7.365, 2.613, 7.359], [5.283, 1.98, 9.746], [4.688, 10.034, 7.702], [5.7, 7.115, 10.187], [8.882, 6.209, 10.536], [0.96, 8.121, 9.938], [3.223, 8.838, 12.524], [10.065, 7.369, 7.682], [2.804, 2.816, 5.081], [7.881, 3.848, 8.277], [5.589, 10.004, 10.254], [7.828, 1.288, 11.698], [1.689, 9.894, 7.092], [1.978, 3.761, 7.358], [7.519, 7.823, 12.403], [5.263, 4.103, 11.249], [3.549, 8.567, 5.812], [7.71, 10.076, 7.749], [2.516, 10.289, 12.251], [6.356, 2.114, 16.777], [2.926, 2.761, 8.227], [8.186, 3.61, 5.063], [1.425, 3.113, 5.973], [5.765, 7.788, 8.882], [1.031, 4.02, 15.863], [1.304, 4.903, 17.218], [4.639, 4.935, 12.466], [6.219, 1.279, 12.036], [3.46, 8.724, 9.67], [0.036, 8.969, 10.95], [9.304, 6.249, 5.319], [7.235, 2.443, 5.737], [7.643, 9.903, 6.138], [7.726, 0.898, 5.446], [8.986, 3.784, 9.488], [10.486, 4.34, 11.574], [0.268, 4.088, 5.402], [0.856, 7.983, 5.504], [8.298, 4.688, 24.748], [9.284, 8.314, 21.003], [1.754, 2.935, 24.372], [10.308, 3.031, 16.33], [8.296, 1.188, 24.744], [0.282, 9.936, 22.987], [9.669, 8.185, 23.274], [4.259, 1.081, 21.21], [7.034, 4.552, 20.293], [0.28, 2.937, 22.985], [5.488, 8.096, 19.466], [2.197, 0.446, 13.71], [9.518, 4.712, 21.168], [3.005, 9.943, 22.789], [7.2, 1.599, 20.23], [1.755, 9.936, 24.375], [1.755, 6.434, 24.368], [7.005, 6.435, 24.376], [8.259, 3.903, 14.808], [5.338, 4.554, 19.058], [4.421, 8.188, 23.271], [2.695, 9.909, 20.578], [3.049, 8.188, 24.741], [8.375, 10.22, 20.646], [8.036, 6.344, 20.617], [6.956, 6.77, 18.588], [7.002, 2.935, 24.373], [1.858, 1.227, 20.411], [2.935, 2.823, 20.722], [5.271, 9.567, 16.374], [0.606, 1.187, 24.801], [9.417, 3.426, 18.778], [3.049, 4.685, 24.739], [9.668, 1.186, 23.273], [0.11, 8.262, 19.35], [5.858, 8.189, 24.801], [5.531, 2.935, 22.983], [4.053, 8.118, 21.079], [9.496, 1.328, 21.192], [4.127, 4.628, 17.41], [8.954, 10.225, 16.874], [3.007, 6.437, 22.785], [5.669, 0.837, 17.523], [5.533, 6.437, 22.986], [4.416, 1.185, 23.273], [0.608, 4.688, 24.798], [3.382, 10.325, 16.294], [8.256, 9.936, 22.79], [7.004, 9.936, 24.373], [9.667, 4.686, 23.274], [8.299, 8.186, 24.746], [5.434, 0.923, 19.568], [0.608, 8.183, 24.799], [2.824, 6.446, 20.69], [3.09, 6.431, 17.282], [1.886, 7.845, 16.276], [9.464, 10.041, 18.99], [1.502, 8.238, 20.907], [7.915, 1.598, 16.54], [8.255, 6.436, 22.79], [0.283, 6.435, 22.979], [5.857, 4.686, 24.798], [6.646, 9.773, 19.771], [4.604, 7.89, 17.217], [4.42, 4.686, 23.269], [5.855, 1.185, 24.799], [3.002, 2.931, 22.786], [3.048, 1.187, 24.749], [4.243, 6.358, 19.213], [8.253, 2.939, 22.789], [4.153, 4.708, 21.1], [5.535, 9.937, 22.98], [7.665, 9.227, 13.767], [1.741, 4.43, 20.253], [5.895, 9.57, 14.542], [0.535, 4.848, 14.556], [4.365, 4.101, 15.45], [2.214, 2.919, 15.534], [3.584, 0.763, 11.481], [4.004, 7.613, 11.197], [7.209, 5.601, 14.306], [8.441, 0.061, 12.519], [9.595, 6.459, 19.249], [1.658, 6.668, 18.928], [1.225, 1.443, 14.842], [3.035, 5.661, 15.393], [9.646, 3.732, 13.102], [7.212, 9.146, 17.112], [8.619, 3.654, 16.668], [4.206, 9.826, 19.204], [6.57, 7.528, 20.991], [9.027, 9.717, 15.033], [9.645, 8.197, 17.315], [8.493, 3.056, 20.599], [8.101, 7.231, 17.088], [0.276, 4.884, 18.978], [6.701, 3.424, 17.715], [1.663, 9.485, 18.663], [8.816, 5.689, 13.061], [5.338, 2.474, 15.612], [1.662, 6.662, 14.174], [5.787, 5.14, 15.57], [7.663, 7.291, 15.257], [4.456, 2.776, 19.325], [3.403, 5.926, 11.979], [0.103, 2.263, 13.76], [1.896, 9.576, 16.84], [8.422, 2.72, 12.216]]}, "run_times": ["melt and quench of 2 cells with the learned potential PET-MAD, 64 runs (180 atoms): 2,502 to 6,397 s each on 4 vCPUs (AMD EPYC, Intel Xeon).", "r²SCAN relaxation, 127 runs (180 atoms): 124 to 801 s each on 16 vCPUs (AMD EPYC, Intel Xeon).", "HSE06 single point, 4 runs (180 atoms): 538 to 1,555 s each on 16 vCPUs (AMD EPYC, Intel Xeon)."]}